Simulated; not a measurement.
{"formula": "CoBe5", "space_group": "F-43m", "property": "plasma frequency and Fermi velocity", "method": {"name": "r²SCAN", "program": "The DFT code and BoltzTraP2 26.3.1", "known_error": "In our tests on 28 metals, its plasma frequencies missed the measured ones by 13% in the median and were mostly too high, most of all in the magnets Fe and FeSn, at 1.7 and 2.6 times the measured."}, "notes": ["BoltzTraP2 interpolated the bands from 145 irreducible k-points. The sums over the Fermi surface are at 300 K, without spin–orbit coupling. The plasma frequency is Drude's, unscreened. All electrons are taken to have one mean free path λ, which isn't calculated. Correlations that make electrons heavier are left out.", "These are the figures of the magnetic order that is given, and can change much with that order.", "The remaining notes are on the crystal's structure and ground state.", "r²SCAN puts the magnetic metals Cr, Fe and Co too low in energy beside many of their compounds, so one that has been made can seem unstable, most of all where that element is among its competing phases."], "caution": "The crystal's structure or ground state is in some doubt; see the notes after the results.", "structure": {"cell": {"a": 5.763}, "sites": [["Co", "4a", 0, 0, 0], ["Be", "4c", 0.25, 0.25, 0.25], ["Be", "16e", 0.6257, 0.6257, 0.6257]], "relaxed_in": "r²SCAN", "starting_structure": "a calculated one from the Materials Project"}, "values": {"plasma_frequency_eV": 5.03, "rms_fermi_velocity_1e5_m_per_s": 4.29, "resistivity_times_mean_free_path_1e-16_ohm_m2": 8.87, "spin_polarisation_of_current_percent": -2}, "ground_state": {"method": "r²SCAN", "program": "dft", "energy_above_hull_meV_per_atom": 10, "magnetic_order": "ferromagnetic", "kind_of_order_is_decided_in_this_method": false}, "notes_on_the_results": {"notes": ["The mean plasma frequency is 3.52 eV for the majority spin and 3.59 eV for the minority spin, which add in squares. In these sums the two spins have 0.17 and 0.25 states per eV and atom, with root-mean-square velocities of 4.76 and 3.95 × 10⁵ m/s. With one relaxation time, the current's spin polarisation is 2%, in favour of the minority spin.", "The remaining notes are on the crystal's structure and ground state.", "The magnetic order is undecided, since the lowest states are too close to rank with confidence. DFT often gives a metal weak moments that the real one lacks, so this one's may not be real."]}, "run_times": {"this_property": ["r²SCAN single point with band energies, 3 runs (6 atoms, 12×12×12 k-mesh, spin-polarised): from 8 s (bands at 72 k-points) to 20 s (bands at 320 k-points) on 4 vCPUs (AMD EPYC), summing to 45 s.", "BoltzTraP2, band interpolation and Boltzmann transport, 2 runs (6 atoms, 6 bands): 10 s (72 irreducible k-points) and 10 s (145 irreducible k-points) on 4 vCPUs (AMD EPYC).", "Together these used 4.3 vCPU-minutes."]}}